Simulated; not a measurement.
{"material": "Ru(0001) on Ca-ended CaZrO₃(010) (orthorhombic perovskite structure)", "family": "metal films on oxides and halides", "design": {"metal": "Ru(0001)", "substrate": "CaZrO3(010):Ca"}, "interface": "Ru(0001) on Ca-ended CaZrO₃(010) (orthorhombic perovskite structure)", "metal_structure": "hcp", "model": "A clean film on a clean face, at 0 K. It is strained to a common cell with at least six of its atoms to a layer, and never to a smaller one or a multiple of that, even where the two lattices match, so it usually meets the face at many different sites. The work of adhesion is the work to part them, or twice the metal's surface energy if that is less. The contact angle follows from it by the Young–Dupré equation.", "method": "r²SCAN+rVV10 with PAW at 450 eV, in the DFT code. The learned potential PET-MAD searched for the face's reconstruction and the film's placing, and DFT relaxed the lowest that it found, with the ceramic's lower half held and the film's outer layers rigid. There is no dipole correction. Each material's crystal and surface energy, and an insulator's band edges, were calculated once beforehand, and aren't among this design's timed runs.", "check_against_measurements": {"summary": "The work of adhesion was compared with published wetting, mostly read at second hand (Harding 1970, Ogino 1973, Li 1992, Gladkikh 2015, and others). Nearly all is of liquid drops, whose works were divided by 0.78, the median ratio of the liquids' measured tensions to the calculated surface energies. On 46 pairs, changes were 0.73 J/m² off, against 0.84 for predicting none, but changes of substrate alone were no better than predicting none, and Fe, Co and Ni on silica came out about 1 J/m² too low. So the least change is supported only for a change of metal. A single contact angle, fitted to all pairs, does better, at 0.60. Pairs that reacted in the laboratory were left out, though some are allowed here, such as Ti on MgO. The angle was not scored, and the height and the barrier are unchecked. Three pairs that were found later, on Y₂O₃ and BaTiO₃, were missed by 0.4 to 0.6 J/m², and leave those figures nearly as they are. Only 16 of the listed crystals were compared, so the rest are unchecked, as are films of Sb, Bi and compounds.", "properties": {"work of adhesion": {"bar": "missed, with an error in a change of 0.73 J/m² where at most 0.45 was allowed, and 73% of signs right where 80% were needed", "least_change_taken_as_resolved": "0.8 J/m²"}}, "failed": {"a work of adhesion's change between two substrates": "an error in a change of 0.68 J/m², against a bar of 0.45 and 0.60 for predicting no change"}}, "warnings": ["This face's ending names its highest atoms, or an ionic crystal's highest cation, which needn't make up its whole outer plane."], "work_of_adhesion_J_per_m2": 1.2, "work_to_part_J_per_m2": 1.2, "work_to_part_before_sides_relax_J_per_m2": 1.55, "work_to_part_by_PET_MAD_J_per_m2": 0.76, "given_back_as_sides_relax_J_per_m2": {"film": 0.2, "ceramic": 0.15}, "contact_angle_degrees": 129, "metal_surface_energy_J_per_m2": 3.24, "ceramic_surface_energy_mean_of_both_faces_J_per_m2": 1.48, "first_layer_above_highest_ceramic_atom_angstrom": 2.31, "first_layer_to_nearest_ceramic_atom": {"Ru–Ca": {"least_angstrom": 2.74, "mean_angstrom": 3.08, "film_atoms": 15, "film_atoms_near_the_least": 8, "near_means_within_angstrom": 0.35}, "Ru–O": {"least_angstrom": 2.23, "mean_angstrom": 2.85, "film_atoms": 15, "film_atoms_near_the_least": 6, "near_means_within_angstrom": 0.35}, "Ru–Zr": {"least_angstrom": 4.17, "mean_angstrom": 4.58, "film_atoms": 15, "film_atoms_near_the_least": 7, "near_means_within_angstrom": 0.35}}, "in_the_top_angstrom_of_a_cell_of_the_bare_face": "2 O and 2 Ca", "area_angstrom2": 96.1, "film_principal_strains": [0.035, -0.0166], "angle_as_laid_between_film_shortest_in_plane_bond_and_face_shortest_repeat_degrees": 16.5, "k_mesh": [3, 2, 1], "electron_barrier_with_HSE06_edges_eV": 2.11, "ceramic_HSE06_gap_on_its_mesh_eV": 5.66, "barrier_range_over_the_middle_atoms_eV": 0.27, "barrier_definition": "The bulk's HSE06 conduction edge, lined up on the electrostatic potential at the slab's middle atoms, less the slab's r²SCAN+rVV10 Fermi level. The range is the span of those atoms' line-ups. That span is between single sites of a thin, relaxed slab, and isn't the mean's error. In 173 test designs the innermost atoms alone moved the mean by at most about 0.25 eV.", "bulk_HSE06_and_r2SCAN_edges_seconds_on_16_CPUs": 69, "crystals": ["CaZrO₃ is indexed in Pnma, with a = 5.755 Å, b = 7.991 Å, c = 5.565 Å, as DFT relaxed it. It started from the Crystallography Open Database's entry 1532747, which PET-MAD relaxed first."], "structure_relaxed_by_PET_MAD": {"cell_angstrom": [[5.565, 5.755, 0.0], [-11.13, 5.755, 0.0], [0.0, 0.0, 34.137]], "elements": ["Ca", "Ca", "Ca", "Ca", "Ca", "Ca", "O", "O", "O", "O", "O", "O", "O", "O", "O", "O", "O", "O", "Zr", "Zr", "Zr", "Zr", "Zr", "Zr", "O", "O", "O", "O", "O", "O", "Ca", "Ca", "Ca", "Ca", "Ca", "Ca", "O", "O", "O", "O", "O", "O", "O", "O", "O", "O", "O", "O", "Zr", "Zr", "Zr", "Zr", "Zr", "Zr", "O", "O", "O", "O", "O", "O", "Ca", "Ca", "Ca", "Ca", "Ca", "Ca", "O", "O", "O", "O", "O", "O", "O", "O", "O", "O", "O", "O", "Zr", "Zr", "Zr", "Zr", "Zr", "Zr", "O", "O", "O", "O", "O", "O", "Ca", "Ca", "Ca", "Ca", "Ca", "Ca", "O", "O", "O", "O", "O", "O", "O", "O", "O", "O", "O", "O", "Zr", "Zr", "Zr", "Zr", "Zr", "Zr", "O", "O", "O", "O", "O", "O", "Ru", "Ru", "Ru", "Ru", "Ru", "Ru", "Ru", "Ru", "Ru", "Ru", "Ru", "Ru", "Ru", "Ru", "Ru", "Ru", "Ru", "Ru", "Ru", "Ru", "Ru", "Ru", "Ru", "Ru", "Ru", "Ru", "Ru", "Ru", "Ru", "Ru", "Ru", "Ru", "Ru", "Ru", "Ru", "Ru", "Ru", "Ru", "Ru", "Ru", "Ru", "Ru", "Ru", "Ru", "Ru", "Ru", "Ru", "Ru", "Ru", "Ru", "Ru", "Ru", "Ru", "Ru", "Ru", "Ru", "Ru", "Ru", "Ru", "Ru"], "positions_angstrom": [[-2.787, 5.391, 19.682], [-8.191, 5.522, 19.672], [2.722, 5.4, 19.672], [0.039, 8.343, 19.679], [-5.7, 8.363, 19.669], [-0.006, 2.454, 19.688], [-2.202, 2.964, 19.894], [-2.093, 9.065, 19.895], [-8.02, 8.85, 19.927], [-0.64, 0.06, 19.89], [-0.628, 6.144, 19.866], [-5.871, 5.982, 19.93], [1.678, 6.89, 18.268], [-3.79, 6.917, 18.272], [-9.489, 6.878, 18.323], [-4.422, 4.035, 18.284], [-4.468, 9.748, 18.307], [1.022, 4.017, 18.284], [-2.748, 2.827, 17.914], [-2.731, 8.658, 17.955], [2.716, 2.855, 17.901], [-5.501, 5.756, 17.899], [-5.596, 11.441, 17.932], [-0.046, 5.765, 17.922], [-1.741, 4.645, 17.486], [-7.261, 4.71, 17.476], [3.806, 4.601, 17.459], [-1.046, 1.728, 17.456], [-1.041, 7.564, 17.42], [-6.628, 7.538, 17.585], [2.806, 6.032, 15.866], [-2.707, 6.086, 15.877], [-8.328, 6.009, 15.851], [-0.062, 3.174, 15.868], [-5.585, 3.174, 15.838], [-5.601, 8.896, 15.896], [-3.34, 2.612, 15.872], [-3.332, 8.439, 15.892], [2.183, 2.597, 15.881], [-4.957, 5.542, 15.876], [-10.573, 5.465, 15.883], [0.551, 5.512, 15.876], [-1.078, 1.729, 14.323], [-1.087, 7.485, 14.323], [-6.655, 7.479, 14.356], [-1.702, 4.609, 14.332], [-7.246, 4.609, 14.33], [3.854, 4.601, 14.327], [-5.563, 5.757, 13.874], [-11.142, 5.74, 13.884], [-0.007, 5.749, 13.877], [-2.771, 2.869, 13.878], [-2.777, 8.636, 13.883], [2.784, 2.864, 13.875], [-4.481, 4.009, 13.449], [-4.475, 9.768, 13.428], [1.086, 4.004, 13.443], [1.696, 6.885, 13.438], [-3.87, 6.899, 13.437], [-9.43, 6.875, 13.446], [-2.859, 5.455, 11.866], [-8.423, 5.455, 11.866], [2.706, 5.455, 11.866], [0.076, 8.333, 11.866], [-5.488, 8.333, 11.866], [0.076, 2.578, 11.866], [-2.178, 3.12, 11.866], [-2.177, 8.875, 11.866], [-7.742, 8.875, 11.866], [4.96, 5.998, 11.866], [-0.605, 5.998, 11.866], [-6.17, 5.998, 11.866], [1.654, 6.937, 10.366], [-3.911, 6.937, 10.366], [-9.476, 6.937, 10.366], [-4.437, 4.059, 10.365], [-4.437, 9.814, 10.365], [1.128, 4.059, 10.365], [-2.78, 2.863, 9.888], [-2.78, 8.618, 9.888], [-8.345, 8.618, 9.888], [-5.567, 5.741, 9.888], [-5.567, 11.496, 9.888], [-0.002, 5.741, 9.888], [-1.666, 4.584, 9.385], [-7.23, 4.584, 9.385], [3.899, 4.584, 9.385], [-1.117, 1.706, 9.384], [-1.117, 7.461, 9.384], [-6.682, 7.461, 9.384], [2.939, 6.009, 7.749], [-2.625, 6.009, 7.749], [-8.19, 6.009, 7.749], [-0.157, 3.131, 7.749], [-5.721, 3.131, 7.749], [-5.721, 8.887, 7.749], [-3.417, 2.656, 7.872], [-3.417, 8.412, 7.872], [2.148, 2.656, 7.872], [-4.93, 5.534, 7.872], [-10.495, 5.534, 7.872], [0.634, 5.534, 7.872], [-1.201, 1.574, 6.319], [-1.201, 7.33, 6.319], [-6.766, 7.33, 6.319], [-1.581, 4.452, 6.319], [-7.146, 4.452, 6.319], [3.983, 4.452, 6.319], [-5.436, 5.768, 5.963], [-11.0, 5.768, 5.963], [0.129, 5.768, 5.963], [-2.911, 2.89, 5.963], [-2.911, 8.645, 5.963], [2.654, 2.89, 5.963], [-4.491, 3.999, 5.5], [-4.492, 9.754, 5.5], [1.073, 3.999, 5.5], [1.71, 6.876, 5.5], [-3.855, 6.876, 5.5], [-9.42, 6.876, 5.5], [-6.642, 11.156, 22.19], [-4.798, 12.956, 22.346], [-7.547, 13.869, 22.183], [-10.063, 14.531, 22.363], [-12.741, 15.216, 22.157], [-15.285, 16.068, 22.366], [-2.968, 14.865, 22.135], [-5.625, 15.729, 22.313], [-8.269, 16.432, 22.43], [-10.886, 17.292, 22.089], [-13.436, 18.019, 22.39], [-9.381, 11.917, 22.328], [-6.361, 18.268, 22.237], [-9.008, 19.139, 22.306], [-11.541, 19.93, 22.433], [-5.237, 11.473, 24.386], [-3.362, 13.448, 24.377], [-5.985, 14.157, 24.319], [-8.551, 14.873, 24.411], [-11.195, 15.728, 24.285], [-13.732, 16.411, 24.356], [-1.553, 15.383, 24.327], [-4.089, 16.041, 24.323], [-6.702, 16.849, 24.403], [-9.356, 17.628, 24.347], [-11.879, 18.318, 24.392], [-7.8, 12.251, 24.29], [-10.451, 12.993, 24.382], [-13.001, 13.765, 24.309], [-10.026, 20.274, 24.418], [-6.73, 11.084, 26.509], [-4.876, 13.002, 26.509], [-7.472, 13.77, 26.509], [-10.069, 14.537, 26.509], [-12.666, 15.304, 26.509], [-15.263, 16.072, 26.509], [-3.02, 14.921, 26.509], [-5.617, 15.688, 26.509], [-8.214, 16.455, 26.509], [-10.811, 17.223, 26.509], [-13.408, 17.99, 26.509], [-9.327, 11.851, 26.509], [-6.359, 18.374, 26.509], [-8.956, 19.141, 26.509], [-11.553, 19.909, 26.509], [-5.246, 11.468, 28.637], [-3.392, 13.386, 28.637], [-5.988, 14.153, 28.637], [-8.585, 14.921, 28.637], [-11.182, 15.688, 28.637], [-13.779, 16.456, 28.637], [-1.537, 15.304, 28.637], [-4.134, 16.072, 28.637], [-6.73, 16.839, 28.637], [-9.327, 17.606, 28.637], [-11.924, 18.374, 28.637], [-7.843, 12.235, 28.637], [-10.44, 13.002, 28.637], [-13.037, 13.77, 28.637], [-10.069, 20.292, 28.637]]}, "structure_relaxed_by_DFT": {"cell_angstrom": [[5.565, 5.755, 0.0], [-11.13, 5.755, 0.0], [0.0, 0.0, 34.137]], "elements": ["Ca", "Ca", "Ca", "Ca", "Ca", "Ca", "O", "O", "O", "O", "O", "O", "O", "O", "O", "O", "O", "O", "Zr", "Zr", "Zr", "Zr", "Zr", "Zr", "O", "O", "O", "O", "O", "O", "Ca", "Ca", "Ca", "Ca", "Ca", "Ca", "O", "O", "O", "O", "O", "O", "O", "O", "O", "O", "O", "O", "Zr", "Zr", "Zr", "Zr", "Zr", "Zr", "O", "O", "O", "O", "O", "O", "Ca", "Ca", "Ca", "Ca", "Ca", "Ca", "O", "O", "O", "O", "O", "O", "O", "O", "O", "O", "O", "O", "Zr", "Zr", "Zr", "Zr", "Zr", "Zr", "O", "O", "O", "O", "O", "O", "Ca", "Ca", "Ca", "Ca", "Ca", "Ca", "O", "O", "O", "O", "O", "O", "O", "O", "O", "O", "O", "O", "Zr", "Zr", "Zr", "Zr", "Zr", "Zr", "O", "O", "O", "O", "O", "O", "Ru", "Ru", "Ru", "Ru", "Ru", "Ru", "Ru", "Ru", "Ru", "Ru", "Ru", "Ru", "Ru", "Ru", "Ru", "Ru", "Ru", "Ru", "Ru", "Ru", "Ru", "Ru", "Ru", "Ru", "Ru", "Ru", "Ru", "Ru", "Ru", "Ru", "Ru", "Ru", "Ru", "Ru", "Ru", "Ru", "Ru", "Ru", "Ru", "Ru", "Ru", "Ru", "Ru", "Ru", "Ru", "Ru", "Ru", "Ru", "Ru", "Ru", "Ru", "Ru", "Ru", "Ru", "Ru", "Ru", "Ru", "Ru", "Ru", "Ru"], "positions_angstrom": [[-2.794, 5.387, 19.624], [-8.194, 5.513, 19.611], [2.74, 5.405, 19.622], [0.022, 8.359, 19.614], [-5.687, 8.337, 19.606], [0.026, 2.457, 19.636], [-2.168, 2.946, 19.873], [-2.112, 9.052, 19.889], [-8.001, 8.859, 19.883], [-0.628, 0.058, 19.88], [-0.649, 6.157, 19.87], [-5.89, 5.964, 19.875], [1.674, 6.897, 18.264], [-3.802, 6.917, 18.245], [-9.481, 6.881, 18.291], [-4.412, 4.037, 18.257], [-4.471, 9.748, 18.278], [1.028, 4.026, 18.266], [-2.741, 2.821, 17.897], [-2.741, 8.65, 17.925], [2.724, 2.86, 17.865], [-5.506, 5.748, 17.858], [-5.59, 11.443, 17.907], [-0.043, 5.765, 17.912], [-1.736, 4.647, 17.476], [-7.26, 4.695, 17.448], [3.807, 4.616, 17.44], [-1.038, 1.734, 17.436], [-1.038, 7.569, 17.418], [-6.64, 7.529, 17.526], [2.81, 6.039, 15.842], [-2.697, 6.089, 15.861], [-8.321, 6.024, 15.835], [-0.074, 3.191, 15.851], [-5.586, 3.172, 15.823], [-5.6, 8.908, 15.865], [-3.335, 2.614, 15.866], [-3.33, 8.438, 15.882], [2.167, 2.614, 15.863], [-4.942, 5.534, 15.855], [-10.568, 5.472, 15.873], [0.545, 5.533, 15.877], [-1.077, 1.734, 14.316], [-1.087, 7.489, 14.316], [-6.658, 7.48, 14.349], [-1.698, 4.611, 14.33], [-7.246, 4.612, 14.324], [3.859, 4.603, 14.323], [-5.563, 5.757, 13.864], [-11.14, 5.746, 13.875], [-0.006, 5.753, 13.869], [-2.771, 2.873, 13.87], [-2.776, 8.639, 13.873], [2.784, 2.868, 13.867], [-4.481, 4.006, 13.438], [-4.479, 9.765, 13.426], [1.084, 4.008, 13.438], [1.7, 6.883, 13.436], [-3.869, 6.9, 13.428], [-9.428, 6.874, 13.437], [-2.859, 5.455, 11.866], [-8.423, 5.455, 11.866], [2.706, 5.455, 11.866], [0.076, 8.333, 11.866], [-5.488, 8.333, 11.866], [0.076, 2.578, 11.866], [-2.178, 3.12, 11.866], [-2.177, 8.875, 11.866], [-7.742, 8.875, 11.866], [4.96, 5.998, 11.866], [-0.605, 5.998, 11.866], [-6.17, 5.998, 11.866], [1.654, 6.937, 10.366], [-3.911, 6.937, 10.366], [-9.476, 6.937, 10.366], [-4.437, 4.059, 10.365], [-4.437, 9.814, 10.365], [1.128, 4.059, 10.365], [-2.78, 2.863, 9.888], [-2.78, 8.618, 9.888], [-8.345, 8.618, 9.888], [-5.567, 5.741, 9.888], [-5.567, 11.496, 9.888], [-0.002, 5.741, 9.888], [-1.666, 4.584, 9.385], [-7.23, 4.584, 9.385], [3.899, 4.584, 9.385], [-1.117, 1.706, 9.384], [-1.117, 7.461, 9.384], [-6.682, 7.461, 9.384], [2.939, 6.009, 7.749], [-2.625, 6.009, 7.749], [-8.19, 6.009, 7.749], [-0.157, 3.131, 7.749], [-5.721, 3.131, 7.749], [-5.721, 8.887, 7.749], [-3.417, 2.656, 7.872], [-3.417, 8.412, 7.872], [2.148, 2.656, 7.872], [-4.93, 5.534, 7.872], [-10.495, 5.534, 7.872], [0.634, 5.534, 7.872], [-1.201, 1.574, 6.319], [-1.201, 7.33, 6.319], [-6.766, 7.33, 6.319], [-1.581, 4.452, 6.319], [-7.146, 4.452, 6.319], [3.983, 4.452, 6.319], [-5.436, 5.768, 5.963], [-11.0, 5.768, 5.963], [0.129, 5.768, 5.963], [-2.911, 2.89, 5.963], [-2.911, 8.645, 5.963], [2.654, 2.89, 5.963], [-4.491, 3.999, 5.5], [-4.492, 9.754, 5.5], [1.073, 3.999, 5.5], [1.71, 6.876, 5.5], [-3.855, 6.876, 5.5], [-9.42, 6.876, 5.5], [-6.649, 11.148, 22.119], [-4.821, 12.975, 22.269], [-7.564, 13.876, 22.09], [-10.068, 14.511, 22.28], [-12.743, 15.235, 22.1], [-15.288, 16.074, 22.285], [-2.971, 14.865, 22.067], [-5.62, 15.736, 22.239], [-8.283, 16.436, 22.337], [-10.902, 17.295, 22.024], [-13.444, 18.04, 22.307], [-9.381, 11.92, 22.26], [-6.366, 18.264, 22.125], [-9.006, 19.147, 22.223], [-11.536, 19.932, 22.334], [-5.244, 11.477, 24.28], [-3.383, 13.432, 24.272], [-5.992, 14.166, 24.246], [-8.572, 14.898, 24.3], [-11.192, 15.713, 24.216], [-13.746, 16.444, 24.268], [-1.543, 15.352, 24.252], [-4.103, 16.066, 24.242], [-6.711, 16.846, 24.297], [-9.344, 17.628, 24.253], [-11.898, 18.362, 24.31], [-7.818, 12.251, 24.227], [-10.45, 13.003, 24.292], [-13.012, 13.772, 24.227], [-10.043, 20.287, 24.309], [-6.738, 11.094, 26.377], [-4.883, 13.013, 26.377], [-7.479, 13.78, 26.377], [-10.076, 14.547, 26.377], [-12.673, 15.315, 26.377], [-15.27, 16.082, 26.377], [-3.028, 14.931, 26.377], [-5.624, 15.698, 26.377], [-8.221, 16.466, 26.377], [-10.818, 17.233, 26.377], [-13.415, 18.001, 26.377], [-9.334, 11.862, 26.377], [-6.366, 18.384, 26.377], [-8.963, 19.152, 26.377], [-11.56, 19.919, 26.377], [-5.254, 11.478, 28.505], [-3.399, 13.396, 28.505], [-5.996, 14.164, 28.505], [-8.592, 14.931, 28.505], [-11.189, 15.698, 28.505], [-13.786, 16.466, 28.505], [-1.544, 15.315, 28.505], [-4.141, 16.082, 28.505], [-6.738, 16.85, 28.505], [-9.334, 17.617, 28.505], [-11.931, 18.384, 28.505], [-7.85, 12.245, 28.505], [-10.447, 13.013, 28.505], [-13.044, 13.78, 28.505], [-10.076, 20.303, 28.505]]}, "run_times": ["search of a film's placings with PET-MAD (180 atoms): 114 s on 16 vCPUs (Intel Xeon).", "r²SCAN+rVV10 relaxation of a slab, 5 runs (60 to 180 atoms): 35 to 798 s each on 16 vCPUs (AMD EPYC).", "r²SCAN+rVV10 levels of a slab (180 atoms): 201 s on 16 vCPUs (AMD EPYC)."]}